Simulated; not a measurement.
{"property": "adsorption energy", "adsorbate": "AlCl3", "adsorbate_name": "aluminium trichloride", "adsorbate_formula": "AlCl3", "surface": "a free sheet of graphene", "series": ["Adsorption of compounds of Al on a free sheet of graphene, changing the ligands", "Adsorption of AlCl3 on layered materials, changing the material"], "definition": "The energy of the slab with one adsorbate, less those of the relaxed clean slab and the free adsorbate, so that a negative one means binding. It has no zero-point, thermal or spin–orbit term.", "method": "Plane-wave PAW DFT, with a dipole correction and Gaussian smearing of 0.2 eV, extrapolated to none. r²SCAN+rVV10 relaxed the slabs at a cutoff of 570 eV with a shifted 3×3 mesh. rev-vdW-DF2 and RPBE-D3 are self-consistent single points on those structures, at 510 eV. D3 is the dftd3 library's, with zero damping for RPBE. The free adsorbate is in a box, at Γ with 0.01 eV of smearing. The DFT code's cutoffs are the middle of a smooth edge, and its single points have its search for lower electronic states. The slab's runs have no spin.", "slab": "The sheet has the bulk crystal's lattice, and one atom is held so that it can't drift. Its cell has 50 C, and one adsorbate on one side, which is 0.77 per nm².", "search": "The learned potential PET-MAD with D3 and another learned potential proposed poses from 208 starts and 48 further moves. DFT took a few steps in 10 trials, and went on to relax 4. The search was for the whole molecule, and didn't look for its reactions, whose products may lie much lower. Starts were put in contact, so a barrier may lie between the gas and a structure here.", "known_errors": "Against 9 measured energies of hydrocarbons, N₂ and CO on graphite or graphene, r²SCAN+rVV10 passed our check. It missed them by 0.01 eV on average (3% of their mean), and changes between like cases by 0.02 eV (7%). The other methods' errors in the energies were 6% in rev-vdW-DF2 and 6% in RPBE-D3. None of those adsorbates had Al or Cl, so this case counts as unchecked. In 76 adsorptions of molecules on silicon and, less often, its oxide and nitride, mostly weak ones, the mean differences from our values corrected to CCSD(T) were 8% (0.05 eV) for r²SCAN+rVV10, 10% for rev-vdW-DF2, 12% for ωB97M-V, 15% for RPBE-D3 and 17% for HSE06-D3. In 70 random cases, two searches that were at least as thorough as this one differed by over 0.05 eV in five (by up to 1.2 eV, or about 50%), and in a sixth only one of them found a minimum with the molecule whole. So a lower structure is missed in a few per cent or more. In 25 cases, 1.3 to 2 times the area moved the energy by 0.02 eV on average (1%), and 0.19 at most. In 27 cases on nine crystalline faces, a slab half as thick again moved it by 0.01 eV on average (1%) and 0.08 at most, but on rutile TiO₂(110) the thickness moved it by up to 0.3 eV (12%).", "notes": ["The energies count from a single molecule, but its vapour can be largely dimers or larger clusters, from which it would bind less strongly."], "adsorption_energy_eV": {"r²SCAN+rVV10": -0.52, "rev-vdW-DF2": -0.49, "RPBE-D3": -0.48}, "agreement": "The 3 functionals agree on the sign. They span 0.04 eV, or 8% of r²SCAN+rVV10's value.", "the_same_from_half_of_Al2Cl6_eV": {"r²SCAN+rVV10": 0.2, "rev-vdW-DF2": 0.14, "RPBE-D3": 0.09}, "log10_of_the_desorption_rate_per_s": {"about": "Only an estimate, which takes the binding energy for the barrier. Its prefactor of 1e16 per second is assumed, and could be off by two or three powers of ten. Each 0.1 eV of error in the energy is about another, and r²SCAN+rVV10 mostly binds too strongly, so the true rate is probably higher, and may lie outside the range. A reaction may come first.", "150 °C": {"r²SCAN+rVV10": 10, "range_over_the_functionals": [10, 10]}, "300 °C": {"r²SCAN+rVV10": 11, "range_over_the_functionals": [11, 12]}}, "in_r²SCAN+rVV10": {"geometry": {"about": "A bond here is a distance within 0.4 Å of the sum of two covalent radii, or 0.3 Å with H.", "binding": "No atom of it is within bonding distance of the surface, and it has no ordinary hydrogen bond.", "pair_that_comes_nearest_to_a_bond_ang": {"adsorbate Al to surface C": 2.92}, "height_of_its_lowest_Al_over_the_outermost_C_ang": 2.99, "its_most_changed_bonds_free_and_adsorbed_ang": {"Al–Cl": [[2.066, 2.08], [2.066, 2.08], [2.066, 2.08]]}, "largest_move_in_the_slab_but_for_H_ang": {"C": 0.06}, "shortest_distance_to_its_periodic_images_ang": 8.7}, "parts_of_the_energy_eV": {"straining_the_slab": 0.02, "straining_the_adsorbate": 0.11, "joining_the_two_in_those_shapes": -0.65}, "rVV10's_term_within_the_whole_eV": -0.3, "bader_charges_e": {"net_on_the_adsorbate's_atoms": -0.03}, "dipole_of_the_free_adsorbate_debye": 0.0, "work_function_clean_and_covered_eV": [4.27, 4.83], "vibrations": {"about": "Harmonic and unscaled. The slab is fixed. Modes against the surface are rough, and those under 100 cm⁻¹ aren't listed.", "free_per_cm": [626, 624, 385, 200, 146, 145], "adsorbed_per_cm": [597, 597, 378, 164, 144, 144], "change_of_zero_point_energy_on_adsorption_eV": 0.01}, "structure": {"about": "In Å, from the slab's nearest atom, with z along the outward normal.", "cell_ang": [[12.274, 0.0, 0.0], [-6.137, 10.629, 0.0], [0.0, 0.0, 21.0]], "adsorbate": ["Al 0.00 0.00 2.92", "Cl 1.77 -1.07 3.18", "Cl -1.80 -1.00 3.19", "Cl 0.04 2.06 3.19"], "nearest_atoms_of_the_slab": ["C 0.00 0.00 0.00", "C 1.23 0.71 -0.04", "C 0.00 -1.42 -0.04", "C -1.23 0.71 -0.04", "C 2.46 -1.42 -0.08", "C -2.46 -1.42 -0.08", "C 0.00 2.83 -0.08", "C 1.23 -2.13 -0.07", "C 1.23 2.13 -0.07", "C -2.46 0.00 -0.07", "C -1.23 -2.13 -0.07", "C 2.46 0.00 -0.07", "C -1.23 2.13 -0.07"]}}, "orbital_levels_from_the_vacuum_eV": {"about": "An empty level within 1.2 eV of the vacuum is left out.", "r²SCAN+rVV10": {"free_adsorbate": {"highest_filled": -8.32, "lowest_empty": -1.8}}}, "runs_below": "They are those on the slab with its adsorbate, and any that ran out of memory. The references' had like inputs, and are left out with their warnings. The first steps were stopped after six on purpose, which the DFT code can call a failure.", "run_times": ["relaxations with a learned potential, and not DFT (54 atoms): 14 s on one shared H100.", "search for poses with the learned potential PET-MAD-S 1.6.0 and D3 (54 atoms): 584 s on 16 vCPUs (AMD EPYC).", "r²SCAN+rVV10 first steps from several poses in the DFT code, 3 runs (54 atoms): 252 to 515 s each on 8 vCPUs (AMD EPYC, Intel Xeon).", "r²SCAN+rVV10 relaxation, 4 runs (54 atoms): 49 to 175 s each on 8 vCPUs (AMD EPYC).", "r²SCAN+rVV10 forces at displaced structures, for vibrations, in the DFT code (54 atoms): 921 s on 8 vCPUs (AMD EPYC).", "r²SCAN+rVV10 single point (54 atoms): 104 s on 8 vCPUs (AMD EPYC).", "rev-vdW-DF2 and RPBE single points (54 atoms): 58 s on 8 vCPUs (AMD EPYC)."]}